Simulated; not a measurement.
{"material": "AlN with Ca on 8.33% of the cation sites and Si on 8.33% of the cation sites, as a (0001) film at 0% biaxial strain", "wanted": "its permittivity, stiffness and piezoelectric constants", "series": ["AlN with 4 X on cation sites and 4 Si on cation sites, in a cell of 48 formula units, as a film at 0% strain: the element X changes", "AlN with 4 Ca on cation sites and 4 X on cation sites, in a cell of 48 formula units, as a film at 0% strain: the element X changes", "AlN with n Ca on cation sites and n Si on cation sites, in a cell of 48 formula units, as a film at 0% strain: the number n changes", "AlN with 4 Ca on cation sites and 4 Si on cation sites, in a cell of 48 formula units, as a film: the strain changes"], "method": "Plane-wave PAW DFT in our DFT code, at 0 K, in a neutral periodic cell of 48 formula units, Al40Ca4Si4N48, with a smooth cutoff centred at 570 eV (510 in HSE06). Structures were searched with the learned potential PET-MAD, and relaxed on the forces of r²SCAN+rVV10. The cations are in one fixed quasi-random arrangement. The film is a bulk cell with no surfaces, whose plane is held at this strain from the same composition's stress-free wurtzite phase (positive is tensile). Its height is free. Values in r²SCAN, PBEsol and LDA are each relaxed again in that functional, on its own lattice. Gaps are between the last filled and the first empty level on four k-points that include Γ, after a search for lower electronic states, and HSE06's are on the r²SCAN+rVV10 structures. Optical permittivities and Born charges are by perturbation theory, on k-points that our DFT code refines. The ions' harmonic response, the stiffness and the Berry phases are by finite differences on the k-point (¼, ¼, ¼).", "definitions": "Permittivities are relative and at fixed strain, stiffnesses are at fixed field, and piezoelectric constants are the proper ones. All are those of one domain, with no part from moving walls, hopping defects or a change of phase. Axis 3 is c, from a cation to the anion that it bonds along c, and the tensors are averaged about it. d33f = e33/C33 and e31f = e31 − e33·C13/C33 are a clamped film's, kt² = e33²/(e33² + ε₀·ε33·C33), and the sound speed is the longitudinal one at open circuit. Stiffnesses are the slopes of the stress in the strained state, and C13 is that of σ3. The effective polar frequency is that at which one vibration with all the Born charges' strength would give the ions' part of the permittivity. The shifts are means along axis 3, for a field or a strain along it, and linearity is tested only there. Coordinations are Hoppe's effective ones.", "known_errors": ["Mean errors of r²SCAN+rVV10 against measurements at room temperature, with marks that were set beforehand: undoped wurtzites' stiffness, 5% on 15 values (mark 10%); undoped wurtzites' piezoelectric constants, 17% on 6 values (mark 20%); undoped wurtzites' static permittivity, 8% on 5 values (mark 15%); AlScN's stiffness, 5% on 14 values (mark 10%) and 8% on 6 changes with doping (mark 50%); AlScN's piezoelectric constants e, 10% on 11 values (mark 20%) and 22% on 2 changes with doping (mark 50%); AlScN's piezoelectric constants d, 13% on 7 values (mark 30%); d33 in wurtzite alloys other than AlScN, 57% on 4 values (mark 30%), which misses; their gain in d33, 37% on 6 changes with doping (mark 50%); AlN alloys' coupling, 36% on 7 values (mark 30%) and 65% on 2 changes with doping (mark 50%), which misses; AlN alloys' sound speed, 6% on 5 values (mark 7%) and 20% on 3 changes with doping (mark 50%); AlN alloys' static permittivity, 19% on 8 values (mark 20%); wurtzites' optical permittivity, 12% on 11 values (mark 10%) and 37% on 5 changes with doping (mark 50%), which misses.", "For AlN and its alloys alone, the sizes were off by these amounts: static permittivity −35 to +15% (9 values); constants e −13 to +24% (14 values); constants d −22 to +28% (9 values); coupling −4 to +94% (7 values); stiffness −16 to +14% (19 values); optical permittivity −6 to −3% (3 values).", "Most alloys' measured values are films' or resonators', and laboratories differ by up to about half, so that error may not all be the method's. Strained films, GaN's piezoelectric constants and hosts other than AlN, GaN and ZnO weren't checked against measurements.", "Against denser k-meshes, in three alloys, the semilocal permittivities, stiffnesses and e33 moved by 0.2% at most, and the shears' e by under 2%.", "In 8 polar cells VASP, along our DFT code's patterns of shifts, differed on average by 12.6% in the ions' part of ε33, 1.2% in e33 and 0.3% in C33.", "In 12 nitride alloys, the standard deviation between two or three quasi-random arrangements was 0 to 8% in e33, 1 to 12% in d33f and 0 to 5% in ε33."], "phases": {"wurtzite": {"static_permittivity_33": {"r²SCAN+rVV10": 9.95, "r²SCAN": 9.96, "PBEsol": 10.65, "LDA": 10.41}, "static_permittivity_11": {"r²SCAN+rVV10": 8.39, "r²SCAN": 8.41, "PBEsol": 8.93, "LDA": 8.71}, "optical_permittivity_33": {"r²SCAN+rVV10": 4.52, "r²SCAN": 4.51, "PBEsol": 4.94, "LDA": 4.84}, "optical_permittivity_11": {"r²SCAN+rVV10": 4.35, "r²SCAN": 4.34, "PBEsol": 4.73, "LDA": 4.65}, "e33_C_per_m2": {"r²SCAN+rVV10": 1.52, "r²SCAN": 1.46, "PBEsol": 1.59, "LDA": 1.67}, "e31_C_per_m2": {"r²SCAN+rVV10": -0.53, "r²SCAN": -0.51, "PBEsol": -0.56, "LDA": -0.59}, "e15_C_per_m2": {"r²SCAN+rVV10": -0.37, "r²SCAN": -0.35, "PBEsol": -0.39, "LDA": -0.42}, "d33f_pm_per_V": {"r²SCAN+rVV10": 4.56, "r²SCAN": 4.41, "PBEsol": 5.18, "LDA": 5.19}, "e31f_C_per_m2": {"r²SCAN+rVV10": -1.04, "r²SCAN": -0.99, "PBEsol": -1.13, "LDA": -1.19}, "thickness_coupling_kt2_percent": {"r²SCAN+rVV10": 7.3, "r²SCAN": 6.8, "PBEsol": 8.0, "LDA": 8.6}, "C33_GPa": {"r²SCAN+rVV10": 333, "r²SCAN": 332, "PBEsol": 307, "LDA": 321}, "C11_GPa": {"r²SCAN+rVV10": 355, "r²SCAN": 354, "PBEsol": 331, "LDA": 347}, "C12_GPa": {"r²SCAN+rVV10": 132, "r²SCAN": 129, "PBEsol": 128, "LDA": 136}, "C13_GPa": {"r²SCAN+rVV10": 111, "r²SCAN": 109, "PBEsol": 109, "LDA": 116}, "C44_GPa": {"r²SCAN+rVV10": 104, "r²SCAN": 105, "PBEsol": 96, "LDA": 99}, "sound_speed_along_c_km_per_s": {"r²SCAN+rVV10": 10.5, "r²SCAN": 10.48, "PBEsol": 10.16, "LDA": 10.3}, "gap_eV": {"r²SCAN+rVV10": 3.6, "r²SCAN": 3.6, "PBEsol": 2.96, "LDA": 3.19, "HSE06": 4.39}, "lattice_constants_A": {"r²SCAN+rVV10": [3.141, 5.034], "r²SCAN": [3.145, 5.041], "PBEsol": [3.149, 5.04], "LDA": [3.124, 4.999]}, "what_explains_them_in_r²SCAN+rVV10": {"c_over_a": 1.603, "mean_u": 0.3816, "least_and_most_buckling_of_a_column_A": [0.37, 0.72], "volume_per_cation_site_A3": 21.5, "density_g_per_cm3": 3.257, "by_element": {"Al": {"coordination": 3.9, "bond_A": 1.892, "bader_charge_e": 2.5, "born_charge_11_33_e": [2.55, 2.69], "shift_against_N_pm_per_MV_per_cm": 0.25, "shift_against_N_pm_per_percent_of_strain": 0.91}, "Ca": {"coordination": 4.0, "bond_A": 2.22, "bader_charge_e": 1.42, "born_charge_11_33_e": [2.16, 2.22], "shift_against_N_pm_per_MV_per_cm": 0.17, "shift_against_N_pm_per_percent_of_strain": 1.92}, "Si": {"coordination": 3.9, "bond_A": 1.786, "bader_charge_e": 3.13, "born_charge_11_33_e": [3.1, 3.31], "shift_against_N_pm_per_MV_per_cm": 0.17, "shift_against_N_pm_per_percent_of_strain": 0.68}, "N": {"coordination": 3.7, "bond_A": 1.883, "bader_charge_e": -2.46, "born_charge_11_33_e": [-2.57, -2.7]}}, "mean_stress_in_the_plane_GPa": 0.0, "effective_polar_frequency_11_33_per_cm": [636, 578], "ions'_part_of_the_permittivity_33": {"linear": 5.43, "between fields of ±1 MV/cm": 5.42}, "with_the_ions_clamped": {"e33_C_per_m2": -0.44, "C33_GPa": 450}, "ions'_part_of_e33_C_per_m2": {"linear": 1.96, "between strains of ±0.5%": 1.96}}}}, "changes": {"from": "AlN with Ca on 8.33% of the cation sites and Si on 8.33% of the cation sites, stress-free", "the wurtzite phase's static permittivity along c": {"r²SCAN+rVV10": 0.0, "r²SCAN": 0.0, "PBEsol": 0.0, "LDA": 0.0, "methods_agree_on_the_sign": "too close to tell"}, "the wurtzite phase's e33, in C/m²": {"r²SCAN+rVV10": 0.0, "r²SCAN": 0.0, "PBEsol": 0.0, "LDA": 0.0, "methods_agree_on_the_sign": "too close to tell"}, "the wurtzite phase's d33 with its plane clamped, in pm/V": {"r²SCAN+rVV10": 0.0, "r²SCAN": 0.01, "PBEsol": 0.0, "LDA": 0.0, "methods_agree_on_the_sign": "too close to tell"}, "the wurtzite phase's thickness coupling kt², in %": {"r²SCAN+rVV10": 0.0, "r²SCAN": 0.0, "PBEsol": 0.0, "LDA": 0.0, "methods_agree_on_the_sign": "too close to tell"}, "the wurtzite phase's C33, in GPa": {"r²SCAN+rVV10": 0, "r²SCAN": 0, "PBEsol": 0, "LDA": 0, "methods_agree_on_the_sign": "too close to tell"}}, "r²SCAN+rVV10_structure_of_the_wurtzite_phase": {"cell_A": [[9.422, 0.0, 0.0], [0.0, 10.88, 0.0], [0.0, 0.0, 10.068]], "fractional_positions": {"Al": "0.0004 0.9980 0.9997; 0.1654 0.2490 0.9964; 0.0002 0.1675 0.2481; 0.1616 0.4126 0.2519; 0.9989 0.9994 0.4998; 0.1662 0.2535 0.5005; 0.9967 0.1675 0.7487; 0.1647 0.4123 0.7442; 0.0027 0.4991 0.9959; 0.1678 0.7487 0.0054; 0.9974 0.6636 0.2533; 0.1644 0.9174 0.2482; 0.9994 0.5018 0.5030; 0.1534 0.7519 0.4988; 0.9985 0.6681 0.7502; 0.1587 0.9173 0.7574; 0.3324 0.9951 0.9935; 0.5000 0.2554 0.0082; 0.3313 0.1690 0.2453; 0.4988 0.4170 0.2395; 0.4949 0.2517 0.4944; 0.3330 0.1596 0.7547; 0.3274 0.5013 0.0136; 0.4982 0.7416 0.0036; 0.5053 0.9198 0.2519; 0.5107 0.7499 0.4962; 0.5017 0.9126 0.7546; 0.8313 0.2597 0.9933; 0.6657 0.1671 0.2565; 0.6685 0.9982 0.5031; 0.8341 0.2484 0.4987; 0.6651 0.1693 0.7413; 0.8368 0.4201 0.7472; 0.6716 0.5034 0.0042; 0.8363 0.7474 0.9956; 0.8314 0.9200 0.2574; 0.6684 0.5011 0.4968; 0.8356 0.7514 0.5025; 0.6753 0.6696 0.7460; 0.8406 0.9143 0.7473", "Ca": "0.3328 0.0042 0.5028; 0.5039 0.4088 0.7603; 0.3334 0.6697 0.7487; 0.6699 0.0074 0.9859", "Si": "0.3313 0.6618 0.2539; 0.3289 0.4948 0.4939; 0.8371 0.4171 0.2523; 0.6717 0.6653 0.2551", "N": "0.9959 0.0010 0.1892; 0.1628 0.2521 0.1848; 0.0002 0.1689 0.4372; 0.1663 0.4233 0.4374; 0.9999 0.0057 0.6886; 0.1646 0.2458 0.6914; 0.9951 0.1678 0.9410; 0.1693 0.4163 0.9390; 0.9907 0.4947 0.1924; 0.1744 0.7411 0.1997; 0.9940 0.6616 0.4379; 0.1430 0.9057 0.4277; 0.0022 0.4999 0.6904; 0.1413 0.7629 0.6810; 0.0040 0.6629 0.9453; 0.1634 0.9134 0.9505; 0.3344 0.9979 0.1921; 0.5028 0.2491 0.1956; 0.3277 0.1952 0.4243; 0.4938 0.4268 0.4361; 0.3293 0.9929 0.7244; 0.4935 0.2226 0.6737; 0.3355 0.1695 0.9468; 0.4984 0.4259 0.9903; 0.3243 0.5065 0.2048; 0.5032 0.7314 0.2018; 0.3324 0.6575 0.4342; 0.5216 0.9046 0.4318; 0.3147 0.4855 0.6588; 0.5277 0.7583 0.6760; 0.3302 0.6620 0.9709; 0.4822 0.8966 0.9409; 0.6704 0.0036 0.2079; 0.8311 0.2643 0.1916; 0.6676 0.1696 0.4429; 0.8353 0.4155 0.4277; 0.6717 0.9998 0.6987; 0.8348 0.2551 0.6855; 0.6626 0.2044 0.9241; 0.8361 0.4244 0.9388; 0.6830 0.5064 0.2012; 0.8232 0.7455 0.1937; 0.6732 0.6635 0.4274; 0.8343 0.9161 0.4455; 0.6897 0.5110 0.6771; 0.8373 0.7497 0.6886; 0.6679 0.6650 0.9408; 0.8591 0.9017 0.9308"}}, "run_times": ["one phase's search with PET-MAD, and its r²SCAN+rVV10 relaxations in our DFT code, 2 runs (96 atoms): 128 to 129 s each on 8 vCPUs (AMD EPYC).", "one phase's r²SCAN+rVV10 relaxations in our DFT code as a clamped film, with starts and steps from PET-MAD (96 atoms): 113 s on 8 vCPUs (AMD EPYC).", "r²SCAN+rVV10 relaxations and responses to fields and strains, for 1 phase, in our DFT code (96 atoms): 1,045 s on 16 vCPUs (Intel Xeon).", "the phases relaxed again in r²SCAN, in our DFT code, with steps from PET-MAD (96 atoms): 68 s on 8 vCPUs (Intel Xeon).", "r²SCAN relaxations and responses to fields and strains, for 1 phase, in our DFT code (96 atoms): 680 s on 16 vCPUs (Intel Xeon).", "the phases relaxed again in PBEsol, in our DFT code, with steps from PET-MAD (96 atoms): 51 s on 8 vCPUs (Intel Xeon).", "PBEsol relaxations and responses to fields and strains, for 1 phase, in our DFT code (96 atoms): 411 s on 16 vCPUs (Intel Xeon).", "the phases relaxed again in LDA, in our DFT code, with steps from PET-MAD (96 atoms): 53 s on 8 vCPUs (AMD EPYC).", "LDA relaxations and responses to fields and strains, for 1 phase, in our DFT code (96 atoms): 608 s on 16 vCPUs (Intel Xeon).", "HSE06 single points in our DFT code, with a search for lower electronic states (96 atoms): 370 s on 16 vCPUs (Intel Xeon)."]}